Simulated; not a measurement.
{"formula": "Sc3CoGa", "space_group": "Fmmm", "property": "plasma frequency and Fermi velocity", "method": {"name": "r²SCAN", "program": "The DFT code and BoltzTraP2 26.3.1", "known_error": "In our tests on 28 metals, its plasma frequencies missed the measured ones by 13% in the median and were mostly too high, most of all in the magnets Fe and FeSn, at 1.7 and 2.6 times the measured."}, "notes": ["BoltzTraP2 interpolated the bands from 3333 irreducible k-points. The sums over the Fermi surface are at 300 K, without spin–orbit coupling. The plasma frequency is Drude's, unscreened. All electrons are taken to have one mean free path λ, which isn't calculated. Correlations that make electrons heavier are left out.", "These are the figures of the magnetic order that is given, and can change much with that order.", "The remaining notes are on the crystal's structure and ground state.", "r²SCAN puts the magnetic metals Cr, Fe and Co too low in energy beside many of their compounds, so one that has been made can seem unstable, most of all where that element is among its competing phases.", "r²SCAN can give a metal moments that are too large, or that the real one lacks, and can choose the wrong order."], "values": {"plasma_frequency_eV": 2.1, "rms_fermi_velocity_1e5_m_per_s": 2.07, "resistivity_times_mean_free_path_1e-16_ohm_m2": 26.2, "lowest_plasma_frequency_eV": 1.75, "highest_plasma_frequency_eV": 2.62, "resistivity_times_mean_free_path_along_best_axis_1e-16_ohm_m2": 18.7, "resistivity_times_mean_free_path_along_worst_axis_1e-16_ohm_m2": 34.8}, "structure": {"cell": {"a": 5.976, "b": 8.54, "c": 14.766}, "sites": [["Sc", "8i", 0, 0, 0.1985], ["Sc", "16m", 0, 0.1902, 0.3941], ["Co", "8f", 0.25, 0.25, 0.25], ["Ga", "8g", 0.1994, 0, 0]], "relaxed_in": "r²SCAN", "starting_structure": "a calculated one from the Alexandria database"}, "ground_state": {"method": "r²SCAN", "program": "dft", "energy_above_hull_meV_per_atom": 127, "magnetic_order": "antiferromagnetic"}, "notes_on_the_results": {"notes": ["The plasma frequency is 2.62 eV along a, 1.83 along c and 1.75 along b, with a root mean square of 2.10. On their own k-mesh, these sums have 0.75 states per eV and atom at the Fermi level.", "The resistivity times λ is 18.7 × 10⁻¹⁶ Ω m² along a, 30.9 along c and 34.8 along b, with a harmonic mean of 26.2.", "The remaining notes are on the crystal's structure and ground state.", "The crystal's relaxation began in space group C2/m with 10 atoms in the primitive cell, and ended within 0.03 Å of the higher symmetry of space group Fmmm."]}, "run_times": {"this_property": ["r²SCAN single point with band energies, 18 runs (20 atoms, 240 k-points, spin-polarised): from 75 s (bands at 60 k-points) to 3.4 min (bands at 320 k-points) on 16 vCPUs, summing to 42 min.", "BoltzTraP2, band interpolation and Boltzmann transport, 4 runs (20 atoms, 24 bands): from 5 s (60 irreducible k-points) to 10 s (1,148 irreducible k-points) on 4 vCPUs (AMD EPYC), summing to 28 s.", "BoltzTraP2, band interpolation and Boltzmann transport (20 atoms, 24 bands, 3,333 irreducible k-points): 37 s on 32 vCPUs (AMD EPYC).", "Together these used 12 vCPU-hours."]}}